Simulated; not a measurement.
{"formula": "RuAl", "space_group": "Pm-3m", "property": "relaxed structure and ground state", "method": {"name": "r²SCAN", "program": "VASP 6.6.1", "in_general": "The crystal is relaxed with density functional theory in VASP, a plane-wave PAW code, using r²SCAN, a meta-GGA functional, with spin. DFT starts from a learned potential's guess (PET-MAD or PET-OMat) where that lies near the starting structure, and from the starting structure too where the guess goes far. A few collinear magnetic orders are tried wherever a moment survives, and the relaxation keeps the starting symmetry unless such an order lowers it. All this is at 0 K, for perfectly ordered crystals, without zero-point energy, spin–orbit coupling, a Hubbard U or long-range dispersion forces. VASP gives the energies, forces and stresses, and our own optimiser moves the atoms and the cell, with the stress corrected for the finite cutoff."}, "structure": {"cell": {"a": 2.981}, "sites": [["Ru", "1a", 0, 0, 0], ["Al", "1b", 0.5, 0.5, 0.5]], "relaxed_in": "r²SCAN", "starting_structure": "a measured one from the Crystallography Open Database", "before_relaxation": {"space_group": "Pm-3m", "cell": {"a": 2.992}, "sites": [["Ru", "1a", 0, 0, 0], ["Al", "1b", 0.5, 0.5, 0.5]]}}, "values": {"volume_Å3_per_atom": 13.24, "density_g_per_cm3": 8.03, "formation_energy_eV_per_atom": -0.716, "cohesive_energy_eV_per_atom": 5.66, "band_gap_eV": 0.0, "magnetic_order": "none"}, "measured": ["Measured at an unlisted temperature: a = 2.992 Å (Acta Metallurgica 41, 863, 1993; COD 1527371). The relaxed volume is 1.1% smaller."], "notes_on_the_results": {"notes": ["Relaxed RuAl: space group Pm-3m, 2 atoms in the primitive cell, 13.24 Å³ per atom, 8.03 g/cm³", "Neighbours: Ru has 8 Al at 2.58 Å and 6 Ru at 2.98 Å. Al has 8 Ru at 2.58 Å and 6 Al at 2.98 Å.", "Formation energy: −0.716 eV per atom, from hcp Ru (space group P6_3/mmc) and fcc Al (space group Fm-3m).", "Cohesive energy: 5.66 eV per atom, from free atoms. The elements' own are Ru 6.29, Al 3.60. These all leave out spin–orbit coupling, which usually lowers a free atom's energy more than a bound one's, and so would probably lower the crystal's cohesive energy by up to about 0.10 eV per atom.", "Magnetism: no moments. No lower state came from starting with parallel or opposed spins. The first, coarse run had moments, which died in the relaxation.", "Band gap (r²SCAN): none, so it is a metal. The density of states at the Fermi level, averaged over about 0.1 eV, is 0.77 per eV per atom."]}, "run_times": {"this_calculation": ["VASP, r²SCAN single point, 7 runs (light settings): from 19 s (2 atoms, 256 k-points, spin-polarised) to 1.7 min (4 atoms, 1,024 k-points, spin-polarised) on 4 vCPUs (AMD EPYC), summing to 5.8 min.", "The learned potential PET-OMat, finite-difference Hessian to precondition DFT's relaxation, 3 runs (2 atoms): 7 to 9 s each on 4 vCPUs (Intel Xeon), summing to 24 s.", "VASP, r²SCAN relaxation, 3 runs (2 atoms, 1 step): from 35 s (4,394 k-points) to 52 s (2,048 k-points, spin-polarised) on 4 vCPUs (AMD EPYC), summing to 2.2 min.", "VASP, r²SCAN single point with band energies (2 atoms, 13×13×13 k-mesh, bands at 146 k-points): 39 s on 4 vCPUs (AMD EPYC).", "Together these used 36 vCPU-minutes."]}}